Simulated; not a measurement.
{"subject": "Diffusion of Ta in place of Ti, with one Ti vacancy, along the (113) twin boundary of TiSi2 (C54)", "series": ["Vacancies, alone or with a guest, diffusing along the (113) twin boundary of TiSi2 (C54), in which the moving element changes", "Diffusion of Ta in place of Ti, with one Ti vacancy, along grain boundaries of TiSi2 (C54), in which the boundary changes"], "method": "Plane-wave PAW r²SCAN, at a cutoff of 360 eV, with no spin–orbit coupling, zero-point energy, tunnelling or entropy. The periodic cell has 144 sites and one defect, 8.3 Å from its images. Its size is fixed, as are the atoms at its second boundary, 14.3 Å away. The perfect crystal's cell has 96 sites, and meshes that are about as dense. A learned potential proposed the defect's forms and the hops between them, some of several atoms at once, within about 4.5 Å of the boundary. An optimiser of ours then relaxed on r²SCAN's forces the forms that might be lowest, and the forms and saddles of the lowest routes, aiming at 0.03 eV/Å, on 5 k-points and with a Gaussian smearing of 0.25 eV. Those runs had no spin. It passed by those of the host's hops that the potential, corrected by the case's DFT results, put about 0.3 eV or more under their route's top. For some lesser hop it found only a path that stays under the route's top, and no saddle. Hops in which atoms pass from site to site in a ring round the cell, or that take an antisite about half its width from the rest of the defect, were left out. Each relaxed hop was traced from end to end, in steps that move no atom by more than about 1 Å, so a short one may have no points but its ends and its top. No frequencies were calculated. Each energy is a single point on 28 k-points, with a search for lower electronic states, extrapolated from a smearing of 0.15 eV. There the program solves a few k-points and interpolates to the rest, and the search's trials take a coarser mesh. The other methods are such single points on r²SCAN's deciding structures, on 28 k-points, scaled to their own volume of TiSi2: PBEsol (330 eV, lengths × 0.996) and RPBE (330 eV, lengths × 1.0114). Lengths, charges and moments are r²SCAN's. A route is a chain of hops that carries Ta on without end, at least partly along the named direction, and its migration barrier is its highest point over that defect's lowest form. A guest and its vacancy or extra atom travel together, within about half the cell's width, so routes on which they part are left out. Of the host's atoms only Ti was sent from site to site, so forms and routes with antisites weren't sought, though any that turned up count. They could raise or lower the barrier. Each migration barrier counts from the lowest state in its own cell, so where the boundary binds the mover it can have a higher one than the crystal and still carry more.", "known_errors": "In random cases without a gap, a second search, twice as hard and on another potential, changed the easiest direction's value by 0.03 eV on average (2% of the mean value), and by over 0.1 eV in 4 of 32, and the other direction's by 0.02 eV on average (1% of the mean value), and by over 0.1 eV in 3 of 32. In tests, mostly of metals' grain boundaries, a new search in a cell of about twice the area changed the easiest direction's value by 0.15 eV on average (8% of the mean value), and by over 0.1 eV in 7 of 12, and the other direction's by 0.13 eV on average (6% of the mean value), and by over 0.1 eV in 3 of 11. One ordered boundary or interface at 0 K isn't a real one, which is more disordered and has many routes. ", "lab_check": "Too few measurements could be compared to pass or fail our migration barriers in conducting compounds. The mean error of r²SCAN was 1.56 eV for 3 loosely measured activation energies of guests in films of TiN (205% of their size, with all of ours too high). Such measurements disagree widely, and a film may have open gaps between its grains.", "clean_boundary": {"method": "r²SCAN", "crystal": "C54", "disorientation_deg": 68.98, "energy_J_m2": 1.369, "excess_volume_A": 0.21, "roomiest_hole_radius_A": 2.13, "roomiest_hole_radius_in_the_bulk_A": 1.74, "repeat_in_coincidence_cells": 1, "found_by": "A search of 7,218 trials on interatomic potentials, ranked by the learned PET-MAD, varied the grains' slide, the boundary's number of atoms and its repeat, at the crystal's composition. r²SCAN relaxed the lowest candidates, and this is the lowest of those that ended soundly, or the simplest that ties with it. Another form lies within 3% of its energy."}, "doubts": ["At the boundary a lone Ti vacancy's lowest route passes through antisites in r²SCAN. Those weren't sought systematically beside the guest, so the guest's barrier may be too high, and its values don't compare with that vacancy's.", "Some of these results are doubtful; see the notes after them."], "in_the_perfect_crystal": [{"defect": "Ta in place of Ti, with one Ti vacancy", "searched": {"PET-MAD": {"starts": 30, "forms": 23, "paths": 89}, "r²SCAN": {"forms": 7, "paths": 1, "further_tops_looked_at": 4}}, "forms": [{"form": "A", "Ta": {"neighbours_A": {"Si": [2.57, 2.58, 2.59, 2.65, 2.73, 2.75, 2.76, 2.77, 2.78, 2.8], "Ti": [3.17, 3.18, 3.19, 3.2]}, "next_atom_beyond_those_A": 4.17, "Voronoi_volume_A3": 14.5, "from_the_nearest_Ti_site_A": 0.02, "Bader_charge_e": 0.88}, "emptiest_Ti_site_before_it_was_emptied": {"neighbours_A": {"Si": [2.55, 2.55, 2.55, 2.55, 2.74, 2.74, 2.74, 2.74, 2.78, 2.78], "Ti": [3.19, 3.19, 3.19, 3.19]}, "next_atom_beyond_those_A": 4.18, "Voronoi_volume_A3": 14.0}, "nearest_atom_to_that_site_now_A": 2.4, "Ta_to_that_A": 4.87, "over_the_lowest_form_eV": {"r²SCAN": 0.0}}, {"form": "B", "Ta": {"neighbours_A": {"Si": [2.57, 2.58, 2.58, 2.59, 2.75, 2.75, 2.75, 2.76, 2.78, 2.82], "Ti": [3.18, 3.19, 3.19, 3.2]}, "next_atom_beyond_those_A": 4.17, "Voronoi_volume_A3": 14.4, "from_the_nearest_Ti_site_A": 0.01, "Bader_charge_e": 0.87}, "emptiest_Ti_site_before_it_was_emptied": {"neighbours_A": {"Si": [2.55, 2.55, 2.55, 2.55, 2.74, 2.74, 2.74, 2.74, 2.78, 2.78], "Ti": [3.19, 3.19, 3.19, 3.19]}, "next_atom_beyond_those_A": 4.18, "Voronoi_volume_A3": 14.0}, "nearest_atom_to_that_site_now_A": 2.41, "Ta_to_that_A": 6.65, "over_the_lowest_form_eV": {"r²SCAN": 0.03}}, {"form": "C", "Ta": {"neighbours_A": {"Si": [2.56, 2.58, 2.58, 2.6, 2.74, 2.74, 2.75, 2.75, 2.75, 2.78], "Ti": [3.15, 3.16, 3.19]}, "next_atom_beyond_those_A": 4.16, "Voronoi_volume_A3": 14.3, "from_the_nearest_Ti_site_A": 0.04, "Bader_charge_e": 0.87}, "emptiest_Ti_site_before_it_was_emptied": {"neighbours_A": {"Si": [2.55, 2.55, 2.55, 2.55, 2.74, 2.74, 2.74, 2.74, 2.78, 2.78], "Ti": [3.19, 3.19, 3.19, 3.19]}, "next_atom_beyond_those_A": 4.18, "Voronoi_volume_A3": 14.0}, "nearest_atom_to_that_site_now_A": 2.41, "Ta_to_that_A": 3.24, "over_the_lowest_form_eV": {"r²SCAN": 0.03}}], "main_hops": [{"hop": 1, "between_forms": ["C", "C"], "atoms_that_move_A": [["Ta", 3.28]], "Ta_at_the_top": {"neighbours_A": {"Si": [2.44, 2.44, 2.5, 2.5]}, "next_atom_beyond_those_A": 3.05, "Voronoi_volume_A3": 18.2, "Bader_charge_e": 0.84, "moment_muB": 0.36}, "top_over_its_two_ends_eV": {"r²SCAN": [5.05, 5.05]}, "top_over_the_lowest_form_eV": {"r²SCAN": 5.08}}], "lowest_route_in_any_direction": {"hops_in_a_repeat": 8, "repeat_A": 4.75, "highest_hop": 1, "migration_barrier_eV": {"r²SCAN": 5.08, "PBEsol": 4.98, "RPBE": 4.71}}}], "at_the_boundary": [{"defect": "Ta in place of Ti, with one Ti vacancy", "searched": {"PET-MAD": {"starts": 126, "forms": 204, "paths": 709}, "r²SCAN": {"forms": 60, "paths": 22, "further_tops_looked_at": 34}}, "forms": [{"form": "A", "Ta": {"height_A": 4.26, "neighbours_A": {"Si": [2.56, 2.58, 2.59, 2.61, 2.73, 2.77, 2.77, 2.78, 2.78, 2.8], "Ti": [3.17, 3.18, 3.21, 3.23]}, "next_atom_beyond_those_A": 4.11, "Voronoi_volume_A3": 14.5, "from_the_nearest_Ti_site_A": 0.06, "Bader_charge_e": 0.87}, "emptiest_Ti_site_before_it_was_emptied": {"height_A": 1.2, "neighbours_A": {"Si": [2.51, 2.51, 2.54, 2.63, 2.64, 2.65, 2.68, 2.86]}, "next_atom_beyond_those_A": 3.15, "Voronoi_volume_A3": 15.1}, "nearest_atom_to_that_site_now_A": 1.8, "Ta_to_that_A": 5.92, "over_the_lowest_form_eV": {"r²SCAN": 0.0}}, {"form": "B", "Ta": {"height_A": 3.65, "neighbours_A": {"Si": [2.58, 2.59, 2.6, 2.69, 2.7, 2.71, 2.75, 2.77, 2.79, 2.84], "Ti": [3.15, 3.17, 3.22, 3.23]}, "next_atom_beyond_those_A": 3.99, "Voronoi_volume_A3": 14.6, "from_the_nearest_Ti_site_A": 0.05, "Bader_charge_e": 0.88}, "emptiest_Ti_site_before_it_was_emptied": {"height_A": 1.2, "neighbours_A": {"Si": [2.51, 2.51, 2.54, 2.63, 2.64, 2.65, 2.68, 2.86]}, "next_atom_beyond_those_A": 3.15, "Voronoi_volume_A3": 15.1}, "nearest_atom_to_that_site_now_A": 1.73, "Ta_to_that_A": 5.39, "host_atoms_well_off_their_sites": 1, "over_the_lowest_form_eV": {"r²SCAN": 0.02}}, {"form": "C", "Ta": {"height_A": 2.94, "neighbours_A": {"Si": [2.49, 2.57, 2.6, 2.64, 2.68, 2.72, 2.74, 2.75, 2.76, 2.81], "Ti": [3.15, 3.18, 3.22]}, "next_atom_beyond_those_A": 4.1, "Voronoi_volume_A3": 14.3, "from_the_nearest_Ti_site_A": 0.07}, "emptiest_Ti_site_before_it_was_emptied": {"height_A": 1.2, "neighbours_A": {"Si": [2.51, 2.51, 2.54, 2.63, 2.64, 2.65, 2.68, 2.86]}, "next_atom_beyond_those_A": 3.15, "Voronoi_volume_A3": 15.1}, "nearest_atom_to_that_site_now_A": 1.69, "Ta_to_that_A": 3.24, "host_atoms_well_off_their_sites": 1, "over_the_lowest_form_eV": {"r²SCAN": 0.06}}, {"form": "D", "Ta": {"height_A": 1.26, "neighbours_A": {"Si": [2.55, 2.58, 2.59, 2.67, 2.7, 2.8, 2.86, 2.89, 3.14], "Ti": [3.09]}, "next_atom_beyond_those_A": 3.22, "Voronoi_volume_A3": 16.2, "from_the_nearest_Ti_site_A": 0.11, "Bader_charge_e": 0.87}, "emptiest_Ti_site_before_it_was_emptied": {"height_A": 1.2, "neighbours_A": {"Si": [2.51, 2.51, 2.54, 2.63, 2.64, 2.65, 2.68, 2.86]}, "next_atom_beyond_those_A": 3.15, "Voronoi_volume_A3": 15.1}, "nearest_atom_to_that_site_now_A": 1.78, "Ta_to_that_A": 4.64, "over_the_lowest_form_eV": {"r²SCAN": 0.19}}, {"form": "E", "Ta": {"height_A": 1.16, "neighbours_A": {"Si": [2.54, 2.56, 2.57, 2.66, 2.67, 2.68, 2.71, 2.89, 2.95], "Ti": [3.16]}, "next_atom_beyond_those_A": 3.22, "Voronoi_volume_A3": 16.2, "from_the_nearest_Ti_site_A": 0.1, "Bader_charge_e": 0.89}, "emptiest_Ti_site_before_it_was_emptied": {"height_A": 1.33, "neighbours_A": {"Si": [2.52, 2.55, 2.55, 2.57, 2.62, 2.8, 2.82, 2.86], "Ti": [3.13]}, "next_atom_beyond_those_A": 3.24, "Voronoi_volume_A3": 15.9}, "nearest_atom_to_that_site_now_A": 2.34, "Ta_to_that_A": 3.22, "over_the_lowest_form_eV": {"r²SCAN": 0.7}}, {"form": "F", "Ta": {"height_A": 1.22, "neighbours_A": {"Si": [2.52, 2.56, 2.57, 2.58, 2.59, 2.68, 2.71]}, "next_atom_beyond_those_A": 2.99, "Voronoi_volume_A3": 16.3, "from_the_nearest_Ti_site_A": 0.14, "Bader_charge_e": 0.82}, "emptiest_Ti_site_before_it_was_emptied": {"height_A": 1.2, "neighbours_A": {"Si": [2.51, 2.51, 2.54, 2.63, 2.64, 2.65, 2.68, 2.86]}, "next_atom_beyond_those_A": 3.15, "Voronoi_volume_A3": 15.1}, "nearest_atom_to_that_site_now_A": 1.44, "Ta_to_that_A": 4.62, "host_atoms_well_off_their_sites": 3, "over_the_lowest_form_eV": {"r²SCAN": 0.76}}, {"form": "G", "Ta": {"height_A": 1.27, "neighbours_A": {"Si": [2.52, 2.54, 2.55, 2.62, 2.64, 2.67, 2.74, 2.79, 2.92], "Ti": [3.1, 3.13]}, "next_atom_beyond_those_A": 3.32, "Voronoi_volume_A3": 14.8, "from_the_nearest_Ti_site_A": 0.07, "Bader_charge_e": 0.79}, "emptiest_Ti_site_before_it_was_emptied": {"height_A": 0.5, "neighbours_A": {"Si": [2.56, 2.58, 2.63, 2.65, 2.66, 2.7, 2.73, 2.8, 2.91, 2.96]}, "next_atom_beyond_those_A": 3.24, "Voronoi_volume_A3": 15.3}, "nearest_atom_to_that_site_now_A": 2.4, "Ta_to_that_A": 4.51, "over_the_lowest_form_eV": {"r²SCAN": 1.02}}, {"form": "H", "Ta": {"height_A": 1.34, "neighbours_A": {"Si": [2.55, 2.56, 2.57, 2.62, 2.69, 2.78, 2.79, 2.83]}, "next_atom_beyond_those_A": 3.13, "Voronoi_volume_A3": 16.0, "from_the_nearest_Ti_site_A": 0.04, "Bader_charge_e": 0.83}, "emptiest_Ti_site_before_it_was_emptied": {"height_A": 2.93, "neighbours_A": {"Si": [2.44, 2.57, 2.57, 2.59, 2.67, 2.68, 2.72, 2.74, 2.76, 2.78]}, "next_atom_beyond_those_A": 3.15, "Voronoi_volume_A3": 13.8}, "nearest_atom_to_that_site_now_A": 2.16, "Ta_to_that_A": 6.26, "over_the_lowest_form_eV": {"r²SCAN": 1.2}}, {"form": "I", "Ta": {"height_A": 1.97, "neighbours_A": {"Si": [2.48, 2.54, 2.62, 2.63, 2.74, 2.75, 2.77, 2.84, 3.02], "Ti": [3.11]}, "next_atom_beyond_those_A": 3.14, "Voronoi_volume_A3": 15.3, "from_the_nearest_Ti_site_A": 0.27, "Bader_charge_e": 0.85}, "emptiest_Ti_site_before_it_was_emptied": {"height_A": 1.33, "neighbours_A": {"Si": [2.52, 2.55, 2.55, 2.57, 2.62, 2.8, 2.82, 2.86], "Ti": [3.13]}, "next_atom_beyond_those_A": 3.24, "Voronoi_volume_A3": 15.9}, "nearest_atom_to_that_site_now_A": 1.42, "Ta_to_that_A": 4.47, "host_atoms_well_off_their_sites": 2, "over_the_lowest_form_eV": {"r²SCAN": 1.5}}, {"form": "J", "Ta": {"height_A": 0.48, "neighbours_A": {"Si": [2.54, 2.57, 2.59, 2.69, 2.7, 2.74, 2.84], "Ti": [2.7, 2.8]}, "next_atom_beyond_those_A": 3.34, "Voronoi_volume_A3": 16.3, "from_the_nearest_Ti_site_A": 1.88, "Bader_charge_e": 0.79}, "emptiest_Ti_site_before_it_was_emptied": {"height_A": 1.2, "neighbours_A": {"Si": [2.51, 2.51, 2.54, 2.63, 2.64, 2.65, 2.68, 2.86]}, "next_atom_beyond_those_A": 3.15, "Voronoi_volume_A3": 15.1}, "nearest_atom_to_that_site_now_A": 1.8, "Ta_to_that_A": 3.58, "host_atoms_well_off_their_sites": 2, "over_the_lowest_form_eV": {"r²SCAN": 2.13}}, {"form": "K", "Ta": {"height_A": 0.69, "neighbours_A": {"Si": [2.5, 2.57, 2.6, 2.62, 2.73, 2.76, 2.77, 2.88], "Ti": [2.82]}, "next_atom_beyond_those_A": 3.19, "Voronoi_volume_A3": 15.9, "from_the_nearest_Ti_site_A": 2.31, "Bader_charge_e": 0.85}, "antisites": ["Ta on Si, 2.6 Å from the empty site"], "atoms_between_sites": ["Si", "Si", "Si", "Si"], "element_of_the_empty_site": "Ti", "emptiest_Ti_site_before_it_was_emptied": {"height_A": 1.33, "neighbours_A": {"Si": [2.52, 2.55, 2.55, 2.57, 2.62, 2.8, 2.82, 2.86], "Ti": [3.13]}, "next_atom_beyond_those_A": 3.24, "Voronoi_volume_A3": 15.9}, "nearest_atom_to_that_site_now_A": 1.4, "Ta_to_that_A": 2.99, "host_atoms_well_off_their_sites": 3, "over_the_lowest_form_eV": {"r²SCAN": 2.36}}], "main_hops": [{"hop": 1, "between_forms": ["J", "F"], "atoms_that_move_A": [["Si", 1.78], ["Ta", 1.77], ["Si", 1.08]], "Ta_at_the_top": {"height_A": 0.78, "neighbours_A": {"Si": [2.48, 2.62, 2.63, 2.73, 2.75, 3.05, 3.19], "Ti": [2.81, 3.12]}, "next_atom_beyond_those_A": 3.21, "Voronoi_volume_A3": 17.5, "Bader_charge_e": 0.83}, "top_over_its_two_ends_eV": {"r²SCAN": [0.35, 1.72]}, "top_over_the_lowest_form_eV": {"r²SCAN": 2.48}}, {"hop": 2, "between_forms": ["one that isn't listed", "G"], "atoms_that_move_A": [["Ti", 3.41], ["Si", 1.0]], "Ti_at_the_top": {"height_A": 1.11, "neighbours_A": {"Si": [2.34, 2.51, 2.56, 2.57, 2.79, 2.79, 2.95], "Ti": [2.67]}, "next_atom_beyond_those_A": 3.16, "Voronoi_volume_A3": 16.0, "Bader_charge_e": 1.12}, "top_over_the_lowest_form_eV": {"r²SCAN": 3.09}}, {"hop": 3, "between_forms": ["one that isn't listed", "one that isn't listed"], "atoms_that_move_A": [["Ti", 3.43]], "Ti_at_the_top": {"height_A": 0.28, "neighbours_A": {"Si": [2.4, 2.48, 2.48, 2.5]}, "next_atom_beyond_those_A": 2.78, "Voronoi_volume_A3": 19.0, "Bader_charge_e": 1.2}, "top": "A saddle that converged only to 0.21 eV/Å.", "top_over_the_lowest_form_eV": {"r²SCAN": 3.12}}, {"hop": 4, "between_forms": ["E", "G"], "atoms_that_move_A": [["Ti", 3.27]], "Ti_at_the_top": {"height_A": 0.32, "neighbours_A": {"Si": [2.39, 2.49, 2.49, 2.5]}, "next_atom_beyond_those_A": 2.82, "Voronoi_volume_A3": 19.6, "Bader_charge_e": 1.22}, "top_over_its_two_ends_eV": {"r²SCAN": [2.43, 2.1]}, "top_over_the_lowest_form_eV": {"r²SCAN": 3.13}}, {"hop": 5, "between_forms": ["one that isn't listed", "D"], "atoms_that_move_A": [["Ti", 2.41], ["Si", 1.99]], "Ti_at_the_top": {"height_A": 1.04, "neighbours_A": {"Si": [2.42, 2.48, 2.58, 2.72, 2.73, 2.77], "Ti": [2.71]}, "next_atom_beyond_those_A": 3.25, "Voronoi_volume_A3": 18.2}, "top_over_the_lowest_form_eV": {"r²SCAN": 3.5}}, {"hop": 6, "between_forms": ["K", "I"], "atoms_that_move_A": [["Ta", 2.24], ["Si", 1.1]], "Ta_at_the_top": {"height_A": 1.31, "neighbours_A": {"Si": [2.45, 2.45, 2.51, 2.69, 2.76, 2.85, 2.9]}, "next_atom_beyond_those_A": 3.11, "Voronoi_volume_A3": 17.4, "Bader_charge_e": 0.9}, "top_over_its_two_ends_eV": {"r²SCAN": [1.14, 2.0]}, "top_over_the_lowest_form_eV": {"r²SCAN": 3.5}}, {"hop": 7, "between_forms": ["D", "H"], "atoms_that_move_A": [["Ti", 3.04], ["Si", 1.16]], "Ti_at_the_top": {"height_A": 2.34, "neighbours_A": {"Si": [2.38, 2.41, 2.53, 2.55, 2.59, 2.84, 3.02]}, "next_atom_beyond_those_A": 3.41, "Voronoi_volume_A3": 17.5, "Bader_charge_e": 1.22}, "top_over_its_two_ends_eV": {"r²SCAN": [3.33, 2.32]}, "top_over_the_lowest_form_eV": {"r²SCAN": 3.52}}], "lowest_route_along_[1-10]": {"hops_in_a_repeat": 9, "repeat_A": {"[1-10]": 4.76, "normal to [1-10]": 0.0}, "highest_hop": 4, "migration_barrier_eV": {"r²SCAN": 3.13, "PBEsol": 3.47, "RPBE": 3.0}}, "lowest_route_along_the_normal_to_[1-10]": {"hops_in_a_repeat": 26, "repeat_A": {"[1-10]": 1.16, "normal to [1-10]": 7.52}, "highest_hop": 7, "migration_barrier_eV": {"r²SCAN": 3.52, "PBEsol": 3.6, "RPBE": 3.32}}}], "result": {"in the perfect crystal": {"migration_barrier_eV": {"r²SCAN": 5.08, "PBEsol": 4.98, "RPBE": 4.71}}, "along [1-10]": {"migration_barrier_eV": {"r²SCAN": 3.13, "PBEsol": 3.47, "RPBE": 3.0}}, "along the normal to [1-10]": {"migration_barrier_eV": {"r²SCAN": 3.52, "PBEsol": 3.6, "RPBE": 3.32}}, "segregation_energy_eV_negative_if_bound": {"r²SCAN": -1.53, "PBEsol": -1.54, "RPBE": -1.37}, "easiest_top_over_the_lowest_state_in_the_perfect_crystal_eV": {"r²SCAN": 1.6, "PBEsol": 1.93, "RPBE": 1.63}, "easiest_direction_less_the_perfect_crystal_eV": {"r²SCAN": -1.95, "PBEsol": -1.51, "RPBE": -1.71}, "agreement": "The methods agree on the sign. In r²SCAN, PBEsol and RPBE the migration barrier is lower along the boundary. They span 0.44 eV, or 23% of the largest.", "with_the_segregation_energy_counted": {"about": "That difference plus the segregation energy is the change in the activation energy of the flux that this defect carries, while it's dilute and in equilibrium with the perfect crystal. A strongly bound one soon fills its sites, and then gains less. Another defect may carry more.", "easiest_direction_less_the_perfect_crystal_eV": {"r²SCAN": -3.48, "PBEsol": -3.05, "RPBE": -3.08}, "agreement": "The methods agree on the sign. In r²SCAN, PBEsol and RPBE that flux has a lower activation energy along the boundary. They span 0.43 eV, or 12% of the largest."}, "log10_rates": {"about": "The common logarithm of (kT/h) exp(−E/kT), per second, with that migration barrier as E. The prefactor is assumed, and entropies and correlation are left out, so it may be off by a few powers of ten. It's for a defect that is already there.", "at_100_C": {"easiest direction": {"r²SCAN": -29.4, "PBEsol": -34.0, "RPBE": -27.6, "spread": 6.4}, "perfect crystal": {"r²SCAN": -55.7, "PBEsol": -54.4, "RPBE": -50.7, "spread": 5.0}}, "at_400_C": {"easiest direction": {"r²SCAN": -10.3, "PBEsol": -12.8, "RPBE": -9.3, "spread": 3.5}, "perfect crystal": {"r²SCAN": -24.9, "PBEsol": -24.1, "RPBE": -22.1, "spread": 2.8}}}}, "structures": {"of": "Ta in place of Ti, with one Ti vacancy, at the boundary, relaxed in r²SCAN", "cell_A": [[9.5151, 0.0, 0.0], [3.6002, 7.5218, 0.0], [0.0, 0.0, 28.5201]], "boundary_at_z_A": 14.26, "symbols": "Si Si Si Si Si Si Si Si Si Si Si Si Ti Ti Ti Ti Ti Ti Ti Ti Si Si Si Si Si Si Si Si Si Si Si Si Si Si Si Si Si Si Si Si Si Si Si Si Si Si Si Si Si Si Si Si Si Si Si Si Si Si Si Si Si Si Si Si Si Si Si Si Si Si Si Si Si Si Si Si Si Si Si Si Si Si Si Si Si Si Si Si Si Si Si Si Si Si Si Si Si Si Si Si Si Si Si Si Ti Ti Ti Ti Ti Ti Ti Ti Ti Ti Ti Ti Ti Ti Ti Ti Ti Ti Ti Ti Ti Ti Ti Ti Ti Ti Ti Ti Ti Ti Ti Ti Ti Ti Ti Ti Ti Ti Ta", "lowest_form_A": [[0.09, 6.03, 0.62], [2.33, 2.71, 0.8], [2.41, 7.12, 0.99], [1.09, 3.11, 26.73], [-0.12, 5.99, 26.88], [1.19, 0.91, 28.02], [4.85, 6.03, 0.62], [7.09, 2.71, 0.8], [7.17, 7.12, 0.99], [5.85, 3.11, 26.73], [4.64, 5.99, 26.88], [5.94, 0.91, 28.02], [-0.02, 3.61, 1.32], [1.09, 0.76, 1.96], [3.6, 1.86, 27.32], [2.4, 4.92, 28.02], [4.74, 3.61, 1.32], [5.85, 0.76, 1.96], [8.36, 1.86, 27.32], [7.16, 4.92, 28.02], [2.35, 4.87, 2.14], [3.52, 1.89, 2.77], [0.04, 5.92, 3.02], [1.17, 3.07, 3.52], [1.14, 0.71, 4.5], [1.18, 5.32, 5.14], [3.59, 1.81, 5.28], [3.61, 6.43, 5.86], [3.55, 4.11, 6.87], [-0.04, 1.2, 7.44], [1.24, 5.22, 7.64], [2.42, 2.31, 8.19], [2.37, -0.01, 9.2], [2.35, 4.63, 9.84], [0.05, 1.11, 9.95], [0.06, 5.74, 10.62], [0.07, 3.45, 11.54], [1.24, 0.48, 12.1], [2.57, 4.4, 12.5], [3.81, 1.52, 12.62], [2.42, 6.64, 13.73], [3.47, 1.51, 14.86], [1.13, 4.89, 14.87], [1.21, 0.31, 15.21], [1.25, 2.66, 16.32], [0.05, 5.65, 16.96], [3.54, 1.62, 17.25], [2.38, 4.49, 17.71], [2.44, 6.82, 18.73], [2.41, 2.21, 19.36], [-0.03, 5.76, 19.5], [-0.03, 1.09, 20.09], [0.05, 3.4, 21.12], [3.63, 6.32, 21.67], [2.35, 2.32, 21.87], [1.18, 5.22, 22.42], [1.25, 7.52, 23.43], [1.23, 2.9, 24.06], [3.56, 6.44, 24.19], [3.54, 1.8, 24.78], [3.61, 4.06, 25.82], [2.39, 7.06, 26.36], [7.11, 4.87, 2.14], [8.28, 1.89, 2.77], [4.8, 5.92, 3.02], [5.93, 3.07, 3.52], [5.89, 0.72, 4.5], [5.94, 5.32, 5.14], [8.35, 1.81, 5.28], [8.37, 6.43, 5.86], [8.31, 4.11, 6.86], [4.71, 1.2, 7.45], [5.99, 5.21, 7.64], [7.18, 2.3, 8.2], [7.08, -0.0, 9.2], [7.17, 4.6, 9.82], [4.81, 1.06, 9.97], [4.83, 5.72, 10.54], [4.74, 3.46, 11.59], [5.98, 0.22, 12.25], [7.14, 4.42, 12.39], [8.5, 1.56, 12.62], [7.98, 6.21, 13.82], [8.32, 1.5, 14.86], [6.02, 4.81, 15.05], [5.88, 0.42, 15.24], [5.96, 2.67, 16.37], [4.78, 5.64, 16.99], [8.24, 1.58, 17.24], [7.13, 4.49, 17.73], [7.19, 6.82, 18.73], [7.14, 2.21, 19.37], [4.74, 5.73, 19.5], [4.73, 1.11, 20.09], [4.79, 3.42, 21.09], [8.38, 6.32, 21.67], [7.11, 2.32, 21.87], [5.93, 5.22, 22.42], [6.01, 7.52, 23.43], [5.98, 2.9, 24.06], [8.32, 6.44, 24.2], [8.3, 1.8, 24.77], [8.37, 4.06, 25.82], [7.15, 7.06, 26.36], [2.39, 7.05, 3.68], [3.54, 4.16, 4.32], [1.19, 2.95, 6.06], [2.36, 0.05, 6.65], [3.59, 6.37, 8.41], [0.02, 3.46, 9.0], [2.41, 2.27, 10.72], [2.46, 6.84, 11.3], [1.22, 2.59, 13.74], [3.55, 3.96, 15.49], [2.45, 6.76, 16.17], [1.18, 0.49, 17.91], [2.39, 4.58, 20.28], [1.22, 7.48, 20.88], [0.0, 1.16, 22.63], [3.58, 4.07, 23.25], [1.23, 5.26, 24.96], [1.19, 0.7, 25.58], [7.15, 7.05, 3.68], [8.29, 4.16, 4.32], [5.95, 2.95, 6.06], [7.12, 0.06, 6.64], [8.36, 6.36, 8.42], [4.77, 3.45, 9.02], [7.11, 2.24, 10.75], [7.16, 6.81, 11.39], [4.81, 5.71, 13.09], [6.01, 2.58, 13.73], [8.36, 3.92, 15.56], [7.2, 6.78, 16.17], [5.92, 0.48, 17.91], [4.79, 3.38, 18.55], [7.15, 4.58, 20.28], [5.98, 7.48, 20.88], [4.76, 1.16, 22.64], [8.34, 4.07, 23.25], [5.99, 5.26, 24.96], [5.95, 0.7, 25.58], [0.03, 3.37, 18.52]], "top_of_the_easiest_route_A": [[0.09, 6.03, 0.62], [2.33, 2.71, 0.8], [2.41, 7.12, 0.99], [1.09, 3.11, 26.73], [-0.12, 5.99, 26.88], [1.19, 0.91, 28.02], [4.85, 6.03, 0.62], [7.09, 2.71, 0.8], [7.17, 7.12, 0.99], [5.85, 3.11, 26.73], [4.64, 5.99, 26.88], [5.94, 0.91, 28.02], [-0.02, 3.61, 1.32], [1.09, 0.76, 1.96], [3.6, 1.86, 27.32], [2.4, 4.92, 28.02], [4.74, 3.61, 1.32], [5.85, 0.76, 1.96], [8.36, 1.86, 27.32], [7.16, 4.92, 28.02], [2.35, 4.87, 2.13], [3.53, 1.9, 2.76], [0.04, 5.92, 3.01], [1.17, 3.07, 3.5], [1.13, 0.72, 4.48], [1.18, 5.32, 5.12], [3.58, 1.82, 5.25], [3.6, 6.43, 5.82], [3.54, 4.12, 6.83], [-0.04, 1.2, 7.42], [1.24, 5.21, 7.61], [2.41, 2.32, 8.16], [2.33, 0.0, 9.14], [2.37, 4.61, 9.81], [0.04, 1.06, 9.96], [0.07, 5.69, 10.44], [-0.08, 3.36, 11.59], [1.19, 0.5, 12.13], [2.61, 4.37, 12.48], [3.71, 1.58, 12.68], [2.53, 6.48, 13.85], [3.29, 1.42, 14.93], [1.1, 4.8, 15.12], [1.06, 0.45, 15.26], [1.23, 2.64, 16.4], [-0.07, 5.52, 17.14], [3.58, 1.64, 17.28], [2.41, 4.41, 17.78], [2.45, 6.77, 18.82], [2.44, 2.18, 19.42], [0.02, 5.71, 19.59], [-0.0, 1.08, 20.13], [0.07, 3.39, 21.15], [3.64, 6.31, 21.72], [2.38, 2.3, 21.91], [1.2, 5.2, 22.46], [1.27, 7.51, 23.46], [1.24, 2.9, 24.08], [3.58, 6.42, 24.22], [3.55, 1.8, 24.79], [3.62, 4.06, 25.84], [2.39, 7.06, 26.38], [7.11, 4.87, 2.13], [8.28, 1.89, 2.76], [4.79, 5.93, 3.01], [5.93, 3.07, 3.5], [5.89, 0.72, 4.49], [5.94, 5.32, 5.09], [8.34, 1.81, 5.26], [8.36, 6.43, 5.82], [8.32, 4.11, 6.83], [4.72, 1.21, 7.4], [5.95, 5.23, 7.56], [7.17, 2.3, 8.17], [7.11, 0.01, 9.18], [7.14, 4.58, 9.6], [4.81, 1.11, 9.89], [4.79, 5.74, 10.47], [4.83, 3.41, 11.58], [5.91, 0.47, 12.06], [7.14, 4.6, 11.94], [8.49, 1.37, 12.85], [7.21, 6.43, 13.79], [7.43, 1.17, 15.22], [5.89, 4.93, 15.14], [5.75, -0.52, 15.17], [5.98, 2.78, 16.34], [4.8, 5.57, 17.13], [8.41, 1.49, 17.37], [7.24, 4.44, 17.76], [7.22, 6.77, 18.82], [7.19, 2.18, 19.39], [4.78, 5.68, 19.59], [4.77, 1.07, 20.11], [4.83, 3.39, 21.14], [8.4, 6.32, 21.72], [7.14, 2.3, 21.9], [5.95, 5.2, 22.46], [6.03, 7.51, 23.46], [6.0, 2.9, 24.08], [8.34, 6.43, 24.22], [8.31, 1.8, 24.79], [8.37, 4.06, 25.84], [7.15, 7.06, 26.38], [2.38, 7.05, 3.66], [3.54, 4.16, 4.29], [1.19, 2.95, 6.04], [2.36, 0.06, 6.6], [3.58, 6.37, 8.36], [0.01, 3.44, 8.99], [2.39, 2.26, 10.7], [2.39, 6.82, 11.38], [1.2, 2.67, 13.74], [3.55, 3.95, 15.52], [2.52, 6.67, 16.33], [1.23, 0.43, 17.96], [0.08, 3.34, 18.61], [2.41, 4.54, 20.33], [1.25, 7.46, 20.93], [0.02, 1.14, 22.67], [3.6, 4.06, 23.27], [1.25, 5.24, 24.99], [1.2, 0.7, 25.59], [7.14, 7.06, 3.66], [8.3, 4.16, 4.29], [5.95, 2.96, 6.04], [7.12, 0.05, 6.62], [8.35, 6.39, 8.34], [4.77, 3.46, 8.97], [7.17, 2.25, 10.72], [7.15, 6.94, 11.29], [4.86, 5.62, 12.96], [7.37, 3.3, 13.94], [7.1, 6.82, 16.33], [5.96, 0.46, 17.89], [4.87, 3.34, 18.58], [7.18, 4.55, 20.34], [6.0, 7.47, 20.93], [4.78, 1.14, 22.67], [8.35, 4.06, 23.28], [6.0, 5.24, 24.99], [5.96, 0.7, 25.59], [-0.01, 5.59, 12.96]]}, "notes_on_the_results": {"doubts": ["For Ta in place of Ti, with one Ti vacancy, at the boundary: in this narrow cell it can travel through its periodic image, by a closed row of displaced atoms or by leaving a part of itself behind, which is no lone defect's route. Such forms, and the hops whose proposed paths do so, were set aside. ", "For Ta in place of Ti, with one Ti vacancy, at the boundary: its route along the normal to [1-10] passes a form with an atom on another element's site, and such routes weren't sought systematically."]}, "run_times": ["search for forms and paths on the learned potential PET-MAD, 4 runs (143 atoms): 43 to 5,549 s each on 16 vCPUs (AMD EPYC).", "force constants on the learned potential PET-MAD, from which DFT's optimiser starts, 19 runs (143 atoms): 32 to 757 s each on 8 vCPUs (AMD EPYC, AMD EPYC 9755, Intel Xeon).", "r²SCAN relaxations of forms, paths and saddles in the DFT code, 29 runs (143 atoms): 11 to 355 s each on one H100.", "search for forms and paths on the learned potential PET-MAD, 28 runs (95 to 143 atoms): 2 to 3,496 s each on 8 vCPUs (AMD EPYC, Intel Xeon).", "r²SCAN single point, with a search for lower electronic states, in the DFT code, 18 runs (143 atoms): 29 to 37 s each on one H100.", "PBEsol stresses of the perfect crystal, for its lattice, in the DFT code (6 atoms): 76 s on 16 vCPUs (AMD EPYC).", "PBEsol single point, with a search for lower electronic states, in the DFT code, 7 runs (143 to 144 atoms): 19 to 22 s each on one H100.", "RPBE stresses of the perfect crystal, for its lattice, in the DFT code (6 atoms): 59 s on 16 vCPUs (AMD EPYC).", "RPBE single point, with a search for lower electronic states, in the DFT code, 7 runs (143 to 144 atoms): 17 to 27 s each on one H100.", "r²SCAN single point, with a search for lower electronic states, in the DFT code (144 atoms): 26 s on one H200.", "r²SCAN relaxations of forms, paths and saddles in the DFT code, 5 runs (95 atoms): 139 to 648 s each on 8 vCPUs (AMD EPYC 9755).", "r²SCAN single point, with a search for lower electronic states, in the DFT code, 5 runs (95 to 96 atoms): 278 to 991 s each on 8 vCPUs (AMD EPYC, AMD EPYC 9755).", "PBEsol single point, with a search for lower electronic states, in the DFT code, 4 runs (95 to 96 atoms): 115 to 219 s each on 8 vCPUs (AMD EPYC, AMD EPYC 9755).", "RPBE single point, with a search for lower electronic states, in the DFT code, 4 runs (95 to 96 atoms): 99 to 237 s each on 8 vCPUs (AMD EPYC, AMD EPYC 9755)."]}